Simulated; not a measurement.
{"formula": "Ca2RhAu3Ga4", "space_group": "P-4m2", "property": "electric field gradients and quadrupole couplings", "method": {"name": "r²SCAN", "program": "dft", "known_error": "These runs use's own PAW data, which differ from the ground state's."}, "notes": ["The gradients are for atoms at rest. Vzz is the tensor's principal value of largest size. A coupling is the size of eQVzz/h, for the isotope's tabulated quadrupole moment Q (Stone, IAEA, INDC(NDS)-0833, 2021). A site's number counts its element's sites in the structure's order.", "Spin–orbit coupling is left out, which can move the gradients at and beside Au. In our tests it moved some heavy elements' by next to nothing, and Bi's in Bi₂Se₃ by over half."], "caution": "Some of these results are doubtful; see the notes after them.", "values": {"sites": {"Ca": {"Vzz_1e21_V_per_m2": 0.97, "asymmetry": 0.29, "isotope": "43Ca", "quadrupole_coupling_size_MHz": 0.959, "highest_NQR_line_MHz": 0.204}, "Rh": {"Vzz_1e21_V_per_m2": -0.91, "asymmetry": 0.0}, "Au1": {"Vzz_1e21_V_per_m2": 13.2, "asymmetry": 0.0, "Vzz_axis": "along c", "isotope": "197Au", "quadrupole_coupling_size_MHz": 175, "highest_NQR_line_MHz": 87.3}, "Au2": {"Vzz_1e21_V_per_m2": -9.59, "asymmetry": 0.19, "Vzz_axis": "along c (towards a neighbouring Ga)", "isotope": "197Au", "quadrupole_coupling_size_MHz": 127, "highest_NQR_line_MHz": 63.8}, "Ga1": {"Vzz_1e21_V_per_m2": -4.2, "asymmetry": 0.0, "isotope": "69Ga", "quadrupole_coupling_size_MHz": 17.4, "highest_NQR_line_MHz": 8.68}, "Ga2": {"Vzz_1e21_V_per_m2": -4.04, "asymmetry": 0.0, "isotope": "69Ga", "quadrupole_coupling_size_MHz": 16.7, "highest_NQR_line_MHz": 8.36}, "Ga3": {"Vzz_1e21_V_per_m2": -4.37, "asymmetry": 0.94, "isotope": "69Ga", "quadrupole_coupling_size_MHz": 18.1, "highest_NQR_line_MHz": 10.3}}}, "structure": {"cell": {"a": 4.16, "c": 11.185}, "sites": [["Ca", "2g", 0, 0.5, 0.2489], ["Rh", "1a", 0, 0, 0], ["Au", "1b", 0.5, 0.5, 0], ["Au", "2g", 0, 0.5, 0.6444], ["Ga", "1c", 0.5, 0.5, 0.5], ["Ga", "1d", 0, 0, 0.5], ["Ga", "2g", 0, 0.5, 0.8709]], "relaxed_in": "r²SCAN", "starting_structure": "a calculated one from the Alexandria database"}, "ground_state": {"method": "r²SCAN", "program": "dft", "energy_above_hull_meV_per_atom": 32, "magnetic_order": "none"}, "notes_on_the_results": {"notes": ["By Löwdin's projections in the DFT code, Au1's d orbitals hold 9.54 electrons, and dxy + dx²−y² − (dxz + dyz)/2 − dz² is −0.03, with z along the axis of Vzz; Au2's d orbitals hold 9.57 electrons, and dxy + dx²−y² − (dxz + dyz)/2 − dz² is +0.02, with z along the axis of Vzz. These counts move charge from anions to cations, so they compare only between sites with like neighbours, and to about 0.03 electron. A positive imbalance makes Vzz more positive, but uneven p orbitals, which aren't counted, often outweigh it.", "The gradient at Au1 and Au2 is less sure than the known error says. Those of linear gold(I) were 11 to 38% too small, and those of square-planar gold(III) up to 1.9 mm/s off, most of all where the measured one is near zero.", "At Ca, Rh, Ga1, Ga2 and Ga3, a coarser mesh of k-points may change the gradient by up to a quarter, or by 0.04 × 10²¹ V/m² where it is small.", "Where the asymmetry is near 1, Vzz's sign and axis say little."]}, "run_times": {"this_property": ["r²SCAN single point with electric field gradients (10 atoms, 1,960 k-points): 3.5 min on 4 vCPUs (Intel Xeon).", "r²SCAN single point with electric field gradients on a coarser k-mesh as a check (10 atoms, 968 k-points): 84 s on 4 vCPUs (Intel Xeon).", "r²SCAN single point (10 atoms, 432 k-points): 40 s on 4 vCPUs (Intel Xeon).", "Together these used 22 vCPU-minutes."]}}